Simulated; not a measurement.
{"formula": "Tb3Mn2C6", "space_group": "P6_3/m", "property": "Bader charges", "method": {"name": "r²SCAN, with Bader's analysis of the density", "program": "our DFT code", "known_error": "In our tests on ten compounds of lanthanides with 4f in the core, our DFT code's charge on the lanthanide was 0.03 to 0.08 e higher than VASP's, and no other element's differed by more."}, "notes": ["Sites are numbered by element in the order of the structure's list, and are given only where an element's atoms differ by 0.05 e or more.", "A Bader charge is not an oxidation state: in a salt it's usually smaller, and in an alloy it also counts how the atoms share the space.", "Our own script averages the atoms' charges, and gives any maximum of the density on a bond between two like atoms of a non-metal or metalloid to those atoms.", "Electrons between the atoms, as in an electride, count as an atom's unless the density has a maximum there.", "The remaining notes are on the crystal's structure and ground state.", "Tb is calculated as trivalent, with its 4f electrons held in the core, so their moment and levels are left out. Its PAW file is pslibrary's, regenerated with an added f projector that was set by agreement with VASP.", "r²SCAN can give a metal moments that are too large, or that the real one lacks, and can choose the wrong order."], "structure": {"cell": {"a": 8.113, "c": 5}, "sites": [["Tb", "6h", 0.3802, 0.0643, 0.25], ["Mn", "2b", 0, 0, 0], ["Mn", "2c", "1/3", "2/3", 0.25], ["C", "6h", 0.035, 0.8063, 0.25], ["C", "6h", 0.1367, 0.7147, 0.25]], "relaxed_in": "r²SCAN", "starting_structure": "a calculated one from the Materials Project"}, "values": {"mean_charges_e": {"Tb": 1.72, "Mn": 0.69, "C": -1.09}, "charges_of_unlike_sites_e": {"Mn1": 1.08, "Mn2": 0.29, "C1": -1.0, "C2": -1.17}, "mean_basin_volumes_Å3": {"Tb": 16.1, "Mn": 12.4, "C": 11.6}}, "ground_state": {"method": "r²SCAN", "program": "our DFT code", "energy_above_hull_meV_per_atom": 13, "magnetic_order_without_4f_moments": "ferromagnetic"}, "run_times": {"this_property": ["Our DFT code, r²SCAN single point with Bader charges (22 atoms, 360 k-points, spin-polarised): 52 s on 16 vCPUs (AMD EPYC)."]}}